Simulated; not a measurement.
{"material": "AlN with Y on 8.33% of the cation sites, with the dopants in quasi-random arrangement 4, stress-free", "wanted": "its permittivity, stiffness and piezoelectric constants", "series": ["AlN with 4 Y on cation sites, in a cell of 48 formula units, stress-free: the dopants' arrangement changes", "AlN with 4 X on cation sites, in a cell of 48 formula units, with the dopants in quasi-random arrangement 4, stress-free: the element X changes", "AlN with n Y on cation sites, in a cell of 48 formula units, with the dopants in quasi-random arrangement 4, stress-free: the number n changes"], "method": "Plane-wave PAW DFT in our DFT code, at 0 K, in a neutral periodic cell of 48 formula units, Al44Y4N48, with a smooth cutoff centred at 570 eV (510 in HSE06). Structures were searched with the learned potential PET-MAD, and relaxed on the forces of r²SCAN+rVV10. The cations are in one fixed quasi-random arrangement. The cell's a and c are relaxed, and it keeps its hexagonal shape. Values in r²SCAN, PBEsol, LDA and HSE06 are each relaxed again in that functional, on its own lattice. Gaps are between the last filled and the first empty level on four k-points that include Γ, after a search for lower electronic states. Optical permittivities and Born charges are by perturbation theory, on k-points that our DFT code refines. The ions' harmonic response, the stiffness and the Berry phases are by finite differences on the k-point (¼, ¼, ¼), and in HSE06 on those four points.", "definitions": "Permittivities are relative and at fixed strain, stiffnesses are at fixed field, and piezoelectric constants are the proper ones. All are those of one domain, with no part from moving walls, hopping defects or a change of phase. Axis 3 is c, from a cation to the anion that it bonds along c, and the tensors are averaged about it. d33f = e33/C33 and e31f = e31 − e33·C13/C33 are a clamped film's, kt² = e33²/(e33² + ε₀·ε33·C33), and the sound speed is the longitudinal one at open circuit. The effective polar frequency is that at which one vibration with all the Born charges' strength would give the ions' part of the permittivity. The shifts are means along axis 3, for a field or a strain along it, and linearity is tested only there. Coordinations are Hoppe's effective ones.", "known_errors": ["Mean errors of r²SCAN+rVV10 against measurements at room temperature, with marks that were set beforehand: undoped wurtzites' stiffness, 5% on 15 values (mark 10%); undoped wurtzites' piezoelectric constants, 17% on 6 values (mark 20%); undoped wurtzites' static permittivity, 8% on 5 values (mark 15%); AlScN's stiffness, 5% on 14 values (mark 10%) and 8% on 6 changes with doping (mark 50%); AlScN's piezoelectric constants e, 10% on 11 values (mark 20%) and 22% on 2 changes with doping (mark 50%); AlScN's piezoelectric constants d, 13% on 7 values (mark 30%); d33 in wurtzite alloys other than AlScN, 57% on 4 values (mark 30%), which misses; their gain in d33, 37% on 6 changes with doping (mark 50%); AlN alloys' coupling, 36% on 7 values (mark 30%) and 65% on 2 changes with doping (mark 50%), which misses; AlN alloys' sound speed, 6% on 5 values (mark 7%) and 20% on 3 changes with doping (mark 50%); AlN alloys' static permittivity, 19% on 8 values (mark 20%); wurtzites' optical permittivity, 12% on 11 values (mark 10%) and 37% on 5 changes with doping (mark 50%), which misses.", "For AlN and its alloys alone, the sizes were off by these amounts: static permittivity −35 to +15% (9 values); constants e −13 to +24% (14 values); constants d −22 to +28% (9 values); coupling −4 to +94% (7 values); stiffness −16 to +14% (19 values); optical permittivity −6 to −3% (3 values).", "Most alloys' measured values are films' or resonators', and laboratories differ by up to about half, so that error may not all be the method's. Strained films, GaN's piezoelectric constants and hosts other than AlN, GaN and ZnO weren't checked against measurements.", "Against denser k-meshes, in three alloys, the semilocal permittivities, stiffnesses and e33 moved by 0.2% at most, and the shears' e by under 2%.", "In 8 polar cells VASP, along our DFT code's patterns of shifts, differed on average by 12.6% in the ions' part of ε33, 1.2% in e33 and 0.3% in C33.", "In 12 nitride alloys, the standard deviation between two or three quasi-random arrangements was 0 to 8% in e33, 1 to 12% in d33f and 0 to 5% in ε33."], "phases": {"wurtzite": {"static_permittivity_33": {"r²SCAN+rVV10": 10.15, "r²SCAN": 10.18, "PBEsol": 10.85, "LDA": 10.58, "HSE06": 10.13}, "static_permittivity_11": {"r²SCAN+rVV10": 8.45, "r²SCAN": 8.48, "PBEsol": 8.98, "LDA": 8.78, "HSE06": 8.37}, "optical_permittivity_33": {"r²SCAN+rVV10": 4.63, "r²SCAN": 4.61, "PBEsol": 5.05, "LDA": 4.95, "HSE06": 4.51}, "optical_permittivity_11": {"r²SCAN+rVV10": 4.47, "r²SCAN": 4.45, "PBEsol": 4.86, "LDA": 4.77, "HSE06": 4.36}, "e33_C_per_m2": {"r²SCAN+rVV10": 1.68, "r²SCAN": 1.63, "PBEsol": 1.77, "LDA": 1.83, "HSE06": 1.71}, "e31_C_per_m2": {"r²SCAN+rVV10": -0.65, "r²SCAN": -0.62, "PBEsol": -0.68, "LDA": -0.71, "HSE06": -0.65}, "e15_C_per_m2": {"r²SCAN+rVV10": -0.36, "r²SCAN": -0.34, "PBEsol": -0.38, "LDA": -0.4, "HSE06": -0.35}, "d33_pm_per_V": {"r²SCAN+rVV10": 7.2, "r²SCAN": 6.9, "PBEsol": 8.5, "LDA": 8.5, "HSE06": 7.5}, "d31_pm_per_V": {"r²SCAN+rVV10": -3.0, "r²SCAN": -2.9, "PBEsol": -3.5, "LDA": -3.5, "HSE06": -3.1}, "d15_pm_per_V": {"r²SCAN+rVV10": -3.3, "r²SCAN": -3.2, "PBEsol": -3.8, "LDA": -3.9, "HSE06": -3.3}, "d33f_pm_per_V": {"r²SCAN+rVV10": 5.1, "r²SCAN": 4.96, "PBEsol": 5.85, "LDA": 5.8, "HSE06": 5.25}, "e31f_C_per_m2": {"r²SCAN+rVV10": -1.24, "r²SCAN": -1.19, "PBEsol": -1.35, "LDA": -1.41, "HSE06": -1.27}, "thickness_coupling_kt2_percent": {"r²SCAN+rVV10": 8.7, "r²SCAN": 8.2, "PBEsol": 9.7, "LDA": 10.2, "HSE06": 9.1}, "C33_GPa": {"r²SCAN+rVV10": 329, "r²SCAN": 329, "PBEsol": 302, "LDA": 316, "HSE06": 326}, "C11_GPa": {"r²SCAN+rVV10": 357, "r²SCAN": 356, "PBEsol": 333, "LDA": 349, "HSE06": 357}, "C12_GPa": {"r²SCAN+rVV10": 140, "r²SCAN": 137, "PBEsol": 136, "LDA": 144, "HSE06": 140}, "C13_GPa": {"r²SCAN+rVV10": 116, "r²SCAN": 113, "PBEsol": 115, "LDA": 121, "HSE06": 117}, "C44_GPa": {"r²SCAN+rVV10": 107, "r²SCAN": 108, "PBEsol": 98, "LDA": 102, "HSE06": 108}, "sound_speed_along_c_km_per_s": {"r²SCAN+rVV10": 10.13, "r²SCAN": 10.11, "PBEsol": 9.78, "LDA": 9.91, "HSE06": 10.09}, "gap_eV": {"r²SCAN+rVV10": 4.33, "r²SCAN": 4.35, "PBEsol": 3.65, "LDA": 3.88, "HSE06": 5.12}, "lattice_constants_A": {"r²SCAN+rVV10": [3.165, 5.027], "r²SCAN": [3.169, 5.034], "PBEsol": [3.172, 5.031], "LDA": [3.148, 4.991], "HSE06": [3.166, 5.02]}, "what_explains_them_in_r²SCAN+rVV10": {"c_over_a": 1.588, "mean_u": 0.3839, "least_and_most_buckling_of_a_column_A": [0.42, 0.65], "volume_per_cation_site_A3": 21.8, "density_g_per_cm3": 3.516, "by_element": {"Al": {"coordination": 4.0, "bond_A": 1.9, "bader_charge_e": 2.5, "born_charge_11_33_e": [2.56, 2.7], "shift_against_N_pm_per_MV_per_cm": 0.23, "shift_against_N_pm_per_percent_of_strain": 0.9}, "Y": {"coordination": 4.0, "bond_A": 2.182, "bader_charge_e": 1.96, "born_charge_11_33_e": [3.14, 3.31], "shift_against_N_pm_per_MV_per_cm": 0.37, "shift_against_N_pm_per_percent_of_strain": 2.61}, "N": {"coordination": 3.8, "bond_A": 1.908, "bader_charge_e": -2.45, "born_charge_11_33_e": [-2.61, -2.75]}}, "largest_shear_stress_that_the_held_shape_leaves_GPa": 0.4, "effective_polar_frequency_11_33_per_cm": [638, 572], "ions'_part_of_the_permittivity_33": {"linear": 5.52, "between fields of ±1 MV/cm": 5.51}, "with_the_ions_clamped": {"e33_C_per_m2": -0.47, "C33_GPa": 437}, "ions'_part_of_e33_C_per_m2": {"linear": 2.14, "between strains of ±0.5%": 2.15}}}}, "changes": {"from": "AlN with Y on 8.33% of the cation sites, stress-free", "the wurtzite phase's static permittivity along c": {"r²SCAN+rVV10": -0.11, "r²SCAN": -0.11, "PBEsol": -0.11, "LDA": -0.11, "HSE06": -0.11, "methods_agree_on_the_sign": "yes"}, "the wurtzite phase's e33, in C/m²": {"r²SCAN+rVV10": -0.03, "r²SCAN": -0.03, "PBEsol": -0.03, "LDA": -0.04, "HSE06": -0.03, "methods_agree_on_the_sign": "yes"}, "the wurtzite phase's d33 with its plane clamped, in pm/V": {"r²SCAN+rVV10": -0.1, "r²SCAN": -0.09, "PBEsol": -0.14, "LDA": -0.14, "HSE06": -0.1, "methods_agree_on_the_sign": "yes"}, "the wurtzite phase's thickness coupling kt², in %": {"r²SCAN+rVV10": -0.2, "r²SCAN": -0.2, "PBEsol": -0.3, "LDA": -0.3, "HSE06": -0.2, "methods_agree_on_the_sign": "yes"}, "the wurtzite phase's C33, in GPa": {"r²SCAN+rVV10": 0, "r²SCAN": 1, "PBEsol": 1, "LDA": 1, "HSE06": 1, "methods_agree_on_the_sign": "too close to tell"}}, "r²SCAN+rVV10_structure_of_the_wurtzite_phase": {"cell_A": [[9.494, 0.0, 0.0], [0.0, 10.962, 0.0], [0.0, 0.0, 10.053]], "fractional_positions": {"Al": "0.9988 0.0005 0.0005; 0.1555 0.2451 0.9997; 0.9989 0.1658 0.2496; 0.1619 0.4144 0.2584; 0.0049 0.9980 0.4993; 0.1631 0.2473 0.5011; 0.9986 0.1658 0.7508; 0.1599 0.4127 0.7462; 0.9959 0.4975 0.9991; 0.1638 0.7568 0.9987; 0.0019 0.6657 0.2494; 0.1615 0.9192 0.2506; 0.0010 0.5004 0.5018; 0.1649 0.7510 0.4986; 0.0011 0.6660 0.7493; 0.1629 0.9158 0.7494; 0.3176 0.0016 0.9952; 0.3255 0.1708 0.2574; 0.5004 0.4166 0.2646; 0.3284 0.9965 0.5050; 0.4988 0.2546 0.5027; 0.3260 0.1644 0.7446; 0.5043 0.4215 0.7415; 0.5032 0.7482 0.9926; 0.3313 0.6601 0.2591; 0.3287 0.4994 0.5030; 0.4976 0.7453 0.5045; 0.3307 0.6733 0.7430; 0.4986 0.9161 0.7600; 0.6818 0.0005 0.9985; 0.8405 0.2519 0.0006; 0.6743 0.1771 0.2540; 0.8371 0.4181 0.2506; 0.8376 0.2581 0.5008; 0.6738 0.1666 0.7525; 0.8337 0.4181 0.7506; 0.6735 0.5044 0.0001; 0.8376 0.7469 0.0002; 0.6683 0.6589 0.2486; 0.8445 0.9136 0.2460; 0.6703 0.5021 0.5003; 0.8402 0.7443 0.4979; 0.6702 0.6667 0.7488; 0.8369 0.9132 0.7562", "Y": "0.4997 0.2469 0.9944; 0.3272 0.5098 0.9975; 0.4950 0.9130 0.2288; 0.6719 0.9992 0.4976", "N": "0.0015 0.0009 0.1889; 0.1626 0.2530 0.1928; 0.9975 0.1649 0.4404; 0.1633 0.4131 0.4479; 0.9976 0.0001 0.6900; 0.1623 0.2478 0.6874; 0.9961 0.1628 0.9407; 0.1442 0.4036 0.9324; 0.0022 0.5011 0.1902; 0.1696 0.7504 0.1918; 0.0044 0.6625 0.4390; 0.1672 0.9167 0.4405; 0.9982 0.5012 0.6904; 0.1625 0.7519 0.6869; 0.0037 0.6641 0.9411; 0.1577 0.9169 0.9377; 0.3066 0.0155 0.1818; 0.4973 0.2505 0.2147; 0.3320 0.1648 0.4485; 0.4995 0.4216 0.4540; 0.3321 0.9965 0.6952; 0.5002 0.2482 0.6981; 0.3069 0.1584 0.9290; 0.5191 0.4318 0.9251; 0.3300 0.4937 0.2182; 0.4976 0.7177 0.1782; 0.3307 0.6649 0.4482; 0.4794 0.9048 0.4471; 0.3289 0.5013 0.6968; 0.5035 0.7503 0.6943; 0.3305 0.6964 0.9265; 0.5011 0.9222 0.9584; 0.6918 0.0133 0.1932; 0.8388 0.2554 0.1905; 0.6696 0.1910 0.4402; 0.8370 0.4217 0.4403; 0.6675 0.9970 0.7162; 0.8357 0.2523 0.6903; 0.6925 0.1590 0.9370; 0.8327 0.4175 0.9410; 0.6683 0.4938 0.1930; 0.8334 0.7462 0.1895; 0.6673 0.6679 0.4400; 0.8590 0.9021 0.4316; 0.6717 0.5027 0.6874; 0.8356 0.7497 0.6895; 0.6727 0.6693 0.9384; 0.8399 0.9102 0.9446"}}, "run_times": ["one phase's search with PET-MAD, and its r²SCAN+rVV10 relaxations in our DFT code, 2 runs (96 atoms): 90 to 136 s each on 8 vCPUs (AMD EPYC).", "r²SCAN+rVV10 relaxations and responses to fields and strains, for 1 phase, in our DFT code (96 atoms): 698 s on 16 vCPUs (Intel Xeon).", "the phases relaxed again in r²SCAN, in our DFT code, with steps from PET-MAD (96 atoms): 37 s on 8 vCPUs (AMD EPYC).", "r²SCAN relaxations and responses to fields and strains, for 1 phase, in our DFT code (96 atoms): 559 s on 16 vCPUs (Intel Xeon 6975P-C).", "the phases relaxed again in PBEsol, in our DFT code, with steps from PET-MAD (96 atoms): 54 s on 8 vCPUs (Intel Xeon).", "PBEsol relaxations and responses to fields and strains, for 1 phase, in our DFT code (96 atoms): 418 s on 16 vCPUs (Intel Xeon 6975P-C).", "the phases relaxed again in LDA, in our DFT code, with steps from PET-MAD (96 atoms): 35 s on 8 vCPUs (AMD EPYC).", "LDA relaxations and responses to fields and strains, for 1 phase, in our DFT code (96 atoms): 162 s on 16 vCPUs (AMD EPYC 9R45).", "HSE06 relaxations and responses to fields and strains, for 1 phase, in our DFT code (96 atoms): 109 s on one H100."]}